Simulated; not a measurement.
{"material": "ZrNi₃ on 3C-SiC(001)", "family": "contacts to silicon carbide", "design": {"semiconductor": "3C-SiC", "face": "(001)", "contact": "ZrNi3"}, "name": "ZrNi₃ on 3C-SiC(001)", "semiconductor": "3C-SiC", "semiconductor_face": "(001)", "contact": "ZrNi3", "contact_structure": "relaxed from COD 1523228", "contact_space_group": "P6_3/mmc", "spin": "none, so any magnetic order is left out", "terminating_element": null, "segregated_element": null, "method": "Periodic cells of alternating semiconductor and contact, each with two interfaces and its own orientation of the contact, which takes the strain. The learned potential PET-MAD chose each cell's endings and arrangement. Our DFT code then relaxed all but the semiconductor's middle in r²SCAN (PAW, 480 eV). A barrier joins r²SCAN's Fermi level to the bulk's HSE06 band edges through the electrostatic potential in that middle, with spin–orbit coupling in the valence edge. It and the interface energy are means of the cell's two interfaces. The interface energy is against the bulk semiconductor and the strained contact, whose strain energy is the learned potential's, at the chemical potentials given, and against the pure element for any added atoms. A relaxation has settled once its forces are under 0.12 eV/Å and the next step promises under 0.03 eV, or once they are under 0.35 eV/Å and two steps have gained under 0.03 eV.", "check_against_measurements": {"summary": "This method failed its comparison with measurements on such contacts. Against 8 published barriers of cleanly laid or reacted contacts on bare 6H-SiC, it was 0.39 eV off (root mean square), and 0.18 eV too high on average. Seven more, on oxygen-covered 3C-SiC, were 0.71 eV too low. Over all 15, the difference between two contacts was 0.51 eV off, which is worse than the 0.41 eV of predicting none, and had the right sign in only 12 of 23 pairs that differ by 0.2 eV or more. Most compounds, and interface energies, are unchecked. The calculated gaps are 0.11 to 0.14 eV under the measured ones in Hara's thesis (Kyoto University). So these values are this method's, and aren't known to be a real contact's.", "properties": {}}, "notes": ["every interface is clean and at 0 K; the search lets the outer 3 to 4 Å of each crystal mix, which for a reactive metal can take up most or all of the contact, as that may be only 11 Å thick", "the search is short and can miss the lowest arrangement, and the barriers have no image lowering or band bending", "the k-mesh is shifted to leave out the zone's centre, so states at a band's very edge aren't sampled; a negative barrier means that the Fermi level lies in the band, and its size is rough", "VASP supplied the band edges' small steps from the k-mesh to the true extrema, and the spin–orbit shift"], "electron_barrier_eV": 0.68, "hole_barrier_eV": 1.54, "hse06_band_gap_eV": 2.22, "interface_energy_J_per_m2": 1.54, "values_are": "means over the cells", "cells_without_a_result": 0, "barrier_standard_error_eV": 0.16, "barrier_standard_error_is": "from the 0.27 eV by which such a contact's cells usually scatter", "chemical_potentials_against_the_elements_eV": {"Si": -0.36, "C": -0.36, "Zr": -0.89, "Ni": -0.3}, "cells": [{"contact_face": "(11-20)", "contact_strains_percent": [2.0, -4.6], "area_angstrom2": 75.8, "formula": "C72Ni68Si80Zr20", "electron_barrier_eV": 0.92, "hole_barrier_eV": 1.3, "interface_energy_J_per_m2": 1.32, "k_mesh": [4, 4, 1], "largest_force_eV_per_angstrom": 0.059, "relaxation_settled": true, "thickest_mixed_layer_angstrom": 0.0, "contact_atoms": 88, "contact_atoms_over_3.6_angstrom_from_the_semiconductors": 56, "structure_from_the_learned_potential": {"lattice_angstrom": [[6.157, 6.157, 0.0], [-6.157, 6.157, 0.0], [3.079, -3.103, 36.179]], "species": ["Ni", "Ni", "Ni", "Ni", "Ni", "Ni", "Ni", "Ni", "Zr", "Zr", "Zr", "Zr", "Ni", "Ni", "Ni", "Ni", "Ni", "Ni", "Ni", "Ni", "Ni", "Ni", "Ni", "Ni", "Si", "Si", "Si", "Si", "Si", "Si", "Si", "Si", "C", "C", "C", "C", "C", "C", "C", "C", "Si", "Si", "Si", "Si", "Si", "Si", "Si", "Si", "C", "C", "C", "C", "C", "C", "C", "C", "Si", "Si", "Si", "Si", "Si", "Si", "Si", "Si", "C", "C", "C", "C", "C", "C", "C", "C", "Si", "Si", "Si", "Si", "Si", "Si", "Si", "Si", "C", "C", "C", "C", "C", "C", "C", "C", "Si", "Si", "Si", "Si", "Si", "Si", "Si", "Si", "C", "C", "C", "C", "C", "C", "C", "C", "Si", "Si", "Si", "Si", "Si", "Si", "Si", "Si", "C", "C", "C", "C", "C", "C", "C", "C", "Si", "Si", "Si", "Si", "Si", "Si", "Si", "Si", "C", "C", "C", "C", "C", "C", "C", "C", "Si", "Si", "Si", "Si", "Si", "Si", "Si", "Si", "C", "C", "C", "C", "C", "C", "C", "C", "Si", "Si", "Si", "Si", "Si", "Si", "Si", "Si", "C", "C", "C", "C", "C", "C", "C", "C", "Si", "Si", "Si", "Si", "Si", "Si", "Si", "Si", "Ni", "Ni", "Ni", "Ni", "Ni", "Ni", "Ni", "Ni", "Ni", "Ni", "Ni", "Ni", "Zr", "Zr", "Zr", "Zr", "Ni", "Ni", "Ni", "Ni", "Ni", "Ni", "Ni", "Ni", "Ni", "Ni", "Ni", "Ni", "Zr", "Zr", "Zr", "Zr", "Ni", "Ni", "Ni", "Ni", "Ni", "Ni", "Ni", "Ni", "Ni", "Ni", "Ni", "Ni", "Zr", "Zr", "Zr", "Zr", "Ni", "Ni", "Ni", "Ni", "Ni", "Ni", "Ni", "Ni", "Ni", "Ni", "Ni", "Ni", "Zr", "Zr", "Zr", "Zr"], "cartesian_positions_angstrom": [[-0.276, 7.984, -14.72], [-3.355, 4.906, -14.72], [-2.806, 7.441, -14.719], [0.273, 10.519, -14.719], [3.344, 7.439, -14.54], [0.266, 4.361, -14.54], [-0.268, 1.83, -14.54], [2.81, 4.908, -14.54], [1.769, 9.013, -13.277], [-1.309, 5.934, -13.277], [-1.772, 9.49, -13.278], [-4.85, 6.411, -13.278], [4.802, 6.005, -13.27], [1.723, 2.926, -13.27], [-1.726, 3.262, -13.266], [1.353, 6.341, -13.266], [3.298, 7.4, -12.044], [0.219, 4.322, -12.044], [-0.219, 1.862, -12.041], [2.86, 4.941, -12.041], [0.141, 10.668, -12.018], [-2.937, 7.59, -12.018], [-3.226, 4.756, -12.017], [-0.147, 7.835, -12.017], [1.576, 7.683, -10.452], [-1.503, 4.605, -10.452], [1.5, 1.562, -10.448], [4.579, 4.641, -10.448], [1.537, 10.78, -10.309], [-1.541, 7.701, -10.309], [1.54, 4.621, -10.306], [4.618, 7.7, -10.306], [-1.527, 6.135, -9.259], [1.552, 9.214, -9.259], [-4.632, 6.188, -9.258], [-1.553, 9.266, -9.258], [-1.547, 3.099, -9.258], [1.531, 6.177, -9.258], [1.545, 3.068, -9.255], [4.625, 6.147, -9.255], [-3.079, 6.162, -8.185], [-0.0, 9.24, -8.185], [-0.001, 3.083, -8.173], [3.078, 6.161, -8.174], [-3.079, 3.083, -8.169], [-0.001, 6.162, -8.17], [-6.157, 6.16, -8.168], [-3.079, 9.239, -8.169], [-3.083, 4.625, -7.084], [-3.075, 7.697, -7.083], [0.004, 10.774, -7.083], [-0.004, 7.704, -7.084], [0.003, 4.621, -7.08], [-0.005, 1.544, -7.079], [3.081, 7.699, -7.081], [3.073, 4.622, -7.079], [-1.54, 4.621, -5.994], [-4.617, 7.697, -5.994], [-1.539, 10.776, -5.994], [1.538, 7.7, -5.994], [-1.539, 7.698, -5.991], [-4.618, 4.62, -5.991], [1.538, 4.62, -5.988], [-1.54, 1.541, -5.989], [-1.54, 3.082, -4.899], [-1.539, 6.159, -4.899], [-4.618, 6.159, -4.899], [1.54, 3.079, -4.899], [1.538, 6.16, -4.899], [1.539, 9.237, -4.899], [-1.54, 9.238, -4.899], [4.618, 6.158, -4.899], [0.0, 0.0, -3.81], [0.0, 3.079, -3.81], [-3.079, 3.079, -3.81], [-3.079, 6.157, -3.81], [3.079, 3.079, -3.81], [3.079, 6.157, -3.81], [0.0, 6.157, -3.81], [0.0, 9.236, -3.81], [0.0, 1.539, -2.721], [0.0, 4.618, -2.721], [-3.079, 4.618, -2.721], [-3.079, 7.696, -2.721], [3.079, 4.618, -2.721], [3.079, 7.696, -2.721], [0.0, 7.696, -2.721], [0.0, 10.775, -2.721], [1.539, 10.775, -1.633], [1.539, 1.539, -1.633], [4.618, 7.696, -1.633], [-1.539, 4.618, -1.633], [-1.539, 7.696, -1.633], [4.618, 4.618, -1.633], [1.539, 4.618, -1.633], [1.539, 7.696, -1.633], [-4.618, 6.157, -0.544], [1.539, 3.079, -0.544], [-1.539, 3.079, -0.544], [-1.539, 6.157, -0.544], [-1.539, 9.236, -0.544], [4.618, 6.157, -0.544], [1.539, 6.157, -0.544], [1.539, 9.236, -0.544], [-3.079, 3.079, 0.544], [-3.079, 6.157, 0.544], [0.0, 0.0, 0.544], [0.0, 3.079, 0.544], [0.0, 6.157, 0.544], [0.0, 9.236, 0.544], [3.079, 3.079, 0.544], [3.079, 6.157, 0.544], [-3.079, 4.618, 1.633], [-3.079, 7.696, 1.633], [0.0, 1.539, 1.633], [0.0, 4.618, 1.633], [0.0, 7.696, 1.633], [0.0, 10.775, 1.633], [3.079, 4.618, 1.633], [3.079, 7.696, 1.633], [4.618, 7.696, 2.721], [-1.539, 4.618, 2.721], [-4.618, 4.618, 2.721], [1.539, 1.539, 2.721], [1.539, 4.618, 2.721], [1.539, 7.696, 2.721], [-1.539, 7.696, 2.721], [4.618, 4.618, 2.721], [-1.539, 3.079, 3.81], [-1.539, 6.157, 3.81], [-4.618, 6.157, 3.81], [1.539, 3.079, 3.81], [1.539, 6.157, 3.81], [1.539, 9.236, 3.81], [-1.539, 9.236, 3.81], [4.618, 6.157, 3.81], [-0.0, -0.002, 4.904], [0.0, 3.077, 4.901], [-3.078, 3.076, 4.904], [-3.078, 6.155, 4.899], [3.078, 3.078, 4.904], [3.079, 6.155, 4.901], [0.001, 6.155, 4.904], [0.0, 9.233, 4.899], [-3.078, 7.69, 5.99], [-3.08, 4.619, 5.99], [-0.001, 7.698, 5.99], [0.002, 10.768, 5.99], [-0.003, 1.541, 5.993], [0.004, 4.612, 5.993], [3.075, 4.62, 5.993], [3.082, 7.69, 5.994], [4.618, 4.614, 7.078], [1.539, 1.536, 7.078], [-1.538, 4.613, 7.078], [1.54, 7.692, 7.078], [-1.539, 7.692, 7.084], [-4.617, 4.614, 7.084], [-1.538, 1.535, 7.094], [1.54, 4.614, 7.094], [-1.524, 6.145, 8.166], [-1.554, 9.239, 8.166], [-4.633, 6.161, 8.166], [1.555, 9.224, 8.166], [4.644, 6.139, 8.167], [1.513, 6.166, 8.167], [-1.565, 3.088, 8.167], [1.566, 3.061, 8.167], [-3.077, 6.154, 9.214], [0.001, 9.232, 9.214], [0.001, 3.078, 9.215], [3.079, 6.156, 9.215], [-0.016, 6.188, 9.359], [-3.095, 3.109, 9.359], [0.019, 12.273, 9.359], [-3.06, 9.195, 9.359], [-0.124, 1.683, 10.923], [2.954, 4.762, 10.923], [3.205, 7.546, 10.925], [0.127, 4.467, 10.925], [-0.311, 7.91, 10.947], [-3.39, 4.831, 10.947], [-2.765, 7.472, 10.947], [0.313, 10.551, 10.947], [-1.707, 9.417, 12.17], [-4.785, 6.339, 12.171], [-1.372, 5.966, 12.173], [1.707, 9.045, 12.173], [4.857, 5.919, 12.186], [1.778, 2.84, 12.186], [-1.777, 3.306, 12.186], [1.302, 6.385, 12.186], [-0.276, 7.959, 13.445], [-3.354, 4.88, 13.445], [-2.806, 7.423, 13.446], [0.272, 10.502, 13.446], [3.35, 7.417, 13.623], [0.271, 4.338, 13.623], [-0.273, 1.807, 13.624], [2.805, 4.886, 13.624], [1.339, 6.351, 14.867], [-1.739, 3.272, 14.867], [1.737, 2.873, 14.867], [4.815, 5.951, 14.867], [-1.302, 5.911, 14.854], [1.777, 8.99, 14.854], [-1.779, 9.468, 14.854], [-4.858, 6.39, 14.854], [2.8, 4.888, 16.108], [-0.279, 1.81, 16.108], [0.276, 4.334, 16.109], [3.354, 7.412, 16.109], [-2.801, 7.41, 16.303], [0.278, 10.489, 16.303], [-0.28, 7.968, 16.303], [-3.358, 4.889, 16.303], [-1.744, 9.432, 17.542], [-4.822, 6.353, 17.542], [-1.338, 5.947, 17.542], [1.741, 9.025, 17.542], [1.78, 2.829, 17.542], [4.858, 5.908, 17.542], [1.297, 6.39, 17.543], [-1.782, 3.312, 17.543], [-0.281, 7.968, 18.781], [-3.359, 4.889, 18.781], [-2.802, 7.41, 18.782], [0.277, 10.488, 18.782], [0.276, 4.332, 18.975], [3.355, 7.411, 18.975], [2.8, 4.886, 18.975], [-0.278, 1.808, 18.975], [1.339, 6.348, 20.215], [-1.74, 3.269, 20.215], [1.737, 2.871, 20.216], [4.816, 5.949, 20.216], [-1.301, 5.91, 20.231], [1.778, 8.989, 20.231], [-1.78, 9.465, 20.232], [-4.858, 6.386, 20.232]]}, "structure_relaxed_in_r2scan": {"lattice_angstrom": [[6.157, 6.157, 0.0], [-6.157, 6.157, 0.0], [3.077, -3.098, 36.166]], "species": ["Ni", "Ni", "Ni", "Ni", "Ni", "Ni", "Ni", "Ni", "Zr", "Zr", "Zr", "Zr", "Ni", "Ni", "Ni", "Ni", "Ni", "Ni", "Ni", "Ni", "Ni", "Ni", "Ni", "Ni", "Si", "Si", "Si", "Si", "Si", "Si", "Si", "Si", "C", "C", "C", "C", "C", "C", "C", "C", "Si", "Si", "Si", "Si", "Si", "Si", "Si", "Si", "C", "C", "C", "C", "C", "C", "C", "C", "Si", "Si", "Si", "Si", "Si", "Si", "Si", "Si", "C", "C", "C", "C", "C", "C", "C", "C", "Si", "Si", "Si", "Si", "Si", "Si", "Si", "Si", "C", "C", "C", "C", "C", "C", "C", "C", "Si", "Si", "Si", "Si", "Si", "Si", "Si", "Si", "C", "C", "C", "C", "C", "C", "C", "C", "Si", "Si", "Si", "Si", "Si", "Si", "Si", "Si", "C", "C", "C", "C", "C", "C", "C", "C", "Si", "Si", "Si", "Si", "Si", "Si", "Si", "Si", "C", "C", "C", "C", "C", "C", "C", "C", "Si", "Si", "Si", "Si", "Si", "Si", "Si", "Si", "C", "C", "C", "C", "C", "C", "C", "C", "Si", "Si", "Si", "Si", "Si", "Si", "Si", "Si", "C", "C", "C", "C", "C", "C", "C", "C", "Si", "Si", "Si", "Si", "Si", "Si", "Si", "Si", "Ni", "Ni", "Ni", "Ni", "Ni", "Ni", "Ni", "Ni", "Ni", "Ni", "Ni", "Ni", "Zr", "Zr", "Zr", "Zr", "Ni", "Ni", "Ni", "Ni", "Ni", "Ni", "Ni", "Ni", "Ni", "Ni", "Ni", "Ni", "Zr", "Zr", "Zr", "Zr", "Ni", "Ni", "Ni", "Ni", "Ni", "Ni", "Ni", "Ni", "Ni", "Ni", "Ni", "Ni", "Zr", "Zr", "Zr", "Zr", "Ni", "Ni", "Ni", "Ni", "Ni", "Ni", "Ni", "Ni", "Ni", "Ni", "Ni", "Ni", "Zr", "Zr", "Zr", "Zr"], "cartesian_positions_angstrom": [[-0.289, 7.99, -14.716], [-3.367, 4.911, -14.716], [-2.79, 7.429, -14.717], [0.289, 10.508, -14.717], [3.344, 7.435, -14.53], [0.266, 4.357, -14.53], [-0.266, 1.826, -14.53], [2.812, 4.905, -14.53], [1.769, 9.004, -13.265], [-1.31, 5.925, -13.265], [-1.769, 9.494, -13.268], [-4.848, 6.415, -13.268], [4.798, 6.006, -13.277], [1.72, 2.928, -13.277], [-1.72, 3.253, -13.274], [1.358, 6.332, -13.274], [3.294, 7.394, -12.048], [0.216, 4.316, -12.048], [-0.217, 1.859, -12.047], [2.861, 4.937, -12.047], [0.162, 10.666, -12.014], [-2.916, 7.587, -12.014], [-3.243, 4.751, -12.014], [-0.165, 7.83, -12.014], [1.589, 7.692, -10.432], [-1.489, 4.613, -10.432], [1.488, 1.549, -10.432], [4.567, 4.627, -10.432], [1.539, 10.777, -10.279], [-1.54, 7.698, -10.279], [1.538, 4.62, -10.294], [4.617, 7.699, -10.294], [-1.526, 6.136, -9.253], [1.552, 9.214, -9.253], [-4.633, 6.183, -9.253], [-1.554, 9.261, -9.253], [-1.543, 3.099, -9.259], [1.536, 6.178, -9.259], [1.543, 3.063, -9.259], [4.621, 6.141, -9.259], [-3.079, 6.159, -8.177], [-0.001, 9.237, -8.177], [-0.0, 3.08, -8.17], [3.078, 6.159, -8.17], [-3.075, 3.081, -8.163], [0.004, 6.159, -8.163], [-6.162, 6.159, -8.162], [-3.083, 9.237, -8.162], [-3.082, 4.622, -7.081], [-3.075, 7.695, -7.081], [0.003, 10.774, -7.081], [-0.004, 7.7, -7.081], [0.005, 4.618, -7.079], [-0.006, 1.542, -7.078], [3.084, 7.697, -7.078], [3.073, 4.621, -7.079], [-1.539, 4.62, -5.991], [-4.619, 7.697, -5.991], [-1.54, 10.775, -5.991], [1.54, 7.698, -5.991], [-1.54, 7.698, -5.988], [-4.618, 4.619, -5.988], [1.539, 4.619, -5.986], [-1.54, 1.54, -5.985], [-1.54, 3.081, -4.901], [-1.539, 6.158, -4.901], [-4.618, 6.158, -4.901], [1.54, 3.078, -4.9], [1.539, 6.159, -4.9], [1.54, 9.236, -4.901], [-1.54, 9.237, -4.901], [4.618, 6.156, -4.9], [0.0, 0.0, -3.81], [0.0, 3.079, -3.81], [-3.079, 3.079, -3.81], [-3.079, 6.157, -3.81], [3.079, 3.079, -3.81], [3.079, 6.157, -3.81], [0.0, 6.157, -3.81], [0.0, 9.236, -3.81], [0.0, 1.539, -2.721], [0.0, 4.618, -2.721], [-3.079, 4.618, -2.721], [-3.079, 7.696, -2.721], [3.079, 4.618, -2.721], [3.079, 7.696, -2.721], [0.0, 7.696, -2.721], [0.0, 10.775, -2.721], [1.539, 10.775, -1.633], [1.539, 1.539, -1.633], [4.618, 7.696, -1.633], [-1.539, 4.618, -1.633], [-1.539, 7.696, -1.633], [4.618, 4.618, -1.633], [1.539, 4.618, -1.633], [1.539, 7.696, -1.633], [-4.618, 6.157, -0.544], [1.539, 3.079, -0.544], [-1.539, 3.079, -0.544], [-1.539, 6.157, -0.544], [-1.539, 9.236, -0.544], [4.618, 6.157, -0.544], [1.539, 6.157, -0.544], [1.539, 9.236, -0.544], [-3.079, 3.079, 0.544], [-3.079, 6.157, 0.544], [0.0, 0.0, 0.544], [0.0, 3.079, 0.544], [0.0, 6.157, 0.544], [0.0, 9.236, 0.544], [3.079, 3.079, 0.544], [3.079, 6.157, 0.544], [-3.079, 4.618, 1.633], [-3.079, 7.696, 1.633], [0.0, 1.539, 1.633], [0.0, 4.618, 1.633], [0.0, 7.696, 1.633], [0.0, 10.775, 1.633], [3.079, 4.618, 1.633], [3.079, 7.696, 1.633], [4.618, 7.696, 2.721], [-1.539, 4.618, 2.721], [-4.618, 4.618, 2.721], [1.539, 1.539, 2.721], [1.539, 4.618, 2.721], [1.539, 7.696, 2.721], [-1.539, 7.696, 2.721], [4.618, 4.618, 2.721], [-1.539, 3.079, 3.81], [-1.539, 6.157, 3.81], [-4.618, 6.157, 3.81], [1.539, 3.079, 3.81], [1.539, 6.157, 3.81], [1.539, 9.236, 3.81], [-1.539, 9.236, 3.81], [4.618, 6.157, 3.81], [-0.0, -0.002, 4.9], [0.0, 3.078, 4.898], [-3.078, 3.079, 4.9], [-3.079, 6.156, 4.896], [3.078, 3.077, 4.9], [3.079, 6.156, 4.898], [0.0, 6.158, 4.9], [-0.0, 9.235, 4.896], [-3.077, 7.69, 5.988], [-3.08, 4.622, 5.988], [-0.002, 7.701, 5.988], [0.002, 10.768, 5.988], [-0.002, 1.541, 5.989], [0.003, 4.614, 5.99], [3.076, 4.62, 5.99], [3.082, 7.693, 5.99], [4.617, 4.613, 7.071], [1.539, 1.534, 7.072], [-1.538, 4.62, 7.071], [1.54, 7.698, 7.071], [-1.54, 7.695, 7.08], [-4.618, 4.616, 7.08], [-1.539, 1.538, 7.085], [1.54, 4.616, 7.086], [-1.521, 6.152, 8.167], [-1.557, 9.238, 8.167], [-4.636, 6.16, 8.167], [1.558, 9.23, 8.167], [4.642, 6.142, 8.162], [1.516, 6.17, 8.162], [-1.563, 3.091, 8.162], [1.563, 3.063, 8.162], [-3.078, 6.155, 9.202], [0.0, 9.234, 9.202], [0.0, 3.077, 9.188], [3.079, 6.155, 9.188], [-0.007, 6.205, 9.341], [-3.085, 3.126, 9.341], [0.007, 12.262, 9.341], [-3.071, 9.184, 9.341], [-0.121, 1.7, 10.922], [2.957, 4.779, 10.922], [3.2, 7.53, 10.923], [0.121, 4.451, 10.923], [-0.31, 7.91, 10.956], [-3.389, 4.832, 10.956], [-2.767, 7.477, 10.956], [0.311, 10.556, 10.956], [-1.702, 9.413, 12.184], [-4.781, 6.334, 12.184], [-1.377, 5.973, 12.184], [1.702, 9.051, 12.184], [4.863, 5.924, 12.175], [1.784, 2.845, 12.175], [-1.784, 3.305, 12.175], [1.295, 6.383, 12.175], [-0.275, 7.958, 13.438], [-3.354, 4.879, 13.438], [-2.805, 7.426, 13.439], [0.273, 10.504, 13.439], [3.358, 7.403, 13.626], [0.28, 4.325, 13.626], [-0.28, 1.824, 13.626], [2.798, 4.902, 13.626], [1.333, 6.352, 14.865], [-1.745, 3.274, 14.865], [1.744, 2.873, 14.864], [4.822, 5.952, 14.864], [-1.305, 5.914, 14.847], [1.773, 8.992, 14.847], [-1.775, 9.469, 14.848], [-4.854, 6.39, 14.848], [2.801, 4.891, 16.097], [-0.277, 1.813, 16.097], [0.275, 4.333, 16.097], [3.354, 7.412, 16.097], [-2.8, 7.412, 16.304], [0.279, 10.491, 16.304], [-0.281, 7.969, 16.304], [-3.36, 4.89, 16.304], [-1.743, 9.432, 17.538], [-4.821, 6.353, 17.538], [-1.338, 5.949, 17.538], [1.74, 9.028, 17.538], [1.776, 2.834, 17.538], [4.855, 5.913, 17.538], [1.3, 6.389, 17.538], [-1.778, 3.311, 17.538], [-0.28, 7.97, 18.772], [-3.358, 4.892, 18.772], [-2.802, 7.41, 18.772], [0.277, 10.489, 18.772], [0.278, 4.335, 18.979], [3.357, 7.414, 18.979], [2.798, 4.888, 18.98], [-0.28, 1.809, 18.98], [1.338, 6.356, 20.211], [-1.741, 3.277, 20.211], [1.738, 2.867, 20.212], [4.817, 5.945, 20.212], [-1.302, 5.916, 20.228], [1.776, 8.994, 20.228], [-1.779, 9.464, 20.229], [-4.858, 6.385, 20.229]]}}, {"contact_face": "(10-10)", "contact_strains_percent": [1.6, -3.2], "area_angstrom2": 66.3, "formula": "C63Ni54Si70Zr18", "electron_barrier_eV": 0.6, "hole_barrier_eV": 1.62, "interface_energy_J_per_m2": 1.51, "k_mesh": [4, 4, 1], "largest_force_eV_per_angstrom": 0.069, "relaxation_settled": true, "thickest_mixed_layer_angstrom": 0.0, "contact_atoms": 72, "contact_atoms_over_3.6_angstrom_from_the_semiconductors": 48, "structure_from_the_learned_potential": {"lattice_angstrom": [[3.079, 6.157, 0.0], [-9.236, 3.079, 0.0], [5.243, 0.609, 35.604]], "species": ["Ni", "Ni", "Ni", "Ni", "Ni", "Ni", "Ni", "Ni", "Ni", "Zr", "Zr", "Zr", "Zr", "Zr", "Zr", "Ni", "Ni", "Ni", "Ni", "Ni", "Ni", "Ni", "Ni", "Ni", "Si", "Si", "Si", "Si", "Si", "Si", "Si", "C", "C", "C", "C", "C", "C", "C", "Si", "Si", "Si", "Si", "Si", "Si", "Si", "C", "C", "C", "C", "C", "C", "C", "Si", "Si", "Si", "Si", "Si", "Si", "Si", "C", "C", "C", "C", "C", "C", "C", "Si", "Si", "Si", "Si", "Si", "Si", "Si", "C", "C", "C", "C", "C", "C", "C", "Si", "Si", "Si", "Si", "Si", "Si", "Si", "C", "C", "C", "C", "C", "C", "C", "Si", "Si", "Si", "Si", "Si", "Si", "Si", "C", "C", "C", "C", "C", "C", "C", "Si", "Si", "Si", "Si", "Si", "Si", "Si", "C", "C", "C", "C", "C", "C", "C", "Si", "Si", "Si", "Si", "Si", "Si", "Si", "C", "C", "C", "C", "C", "C", "C", "Si", "Si", "Si", "Si", "Si", "Si", "Si", "C", "C", "C", "C", "C", "C", "C", "Si", "Si", "Si", "Si", "Si", "Si", "Si", "Ni", "Ni", "Ni", "Ni", "Ni", "Ni", "Ni", "Ni", "Ni", "Zr", "Zr", "Zr", "Zr", "Zr", "Zr", "Ni", "Ni", "Ni", "Ni", "Ni", "Ni", "Ni", "Ni", "Ni", "Ni", "Ni", "Ni", "Ni", "Ni", "Ni", "Ni", "Ni", "Ni", "Zr", "Zr", "Zr", "Zr", "Zr", "Zr", "Ni", "Ni", "Ni", "Ni", "Ni", "Ni", "Ni", "Ni", "Ni"], "cartesian_positions_angstrom": [[-6.727, 2.521, -15.366], [-2.09, 0.792, -15.37], [-3.092, 5.906, -15.337], [1.486, 4.53, -15.32], [-2.646, 3.528, -15.298], [-7.208, 4.926, -15.291], [-9.017, 3.186, -14.632], [-0.818, 5.247, -14.622], [-4.927, 4.21, -14.608], [-0.347, 2.681, -14.439], [-5.359, 6.785, -14.424], [-4.423, 1.64, -14.414], [1.258, 5.838, -13.04], [-6.993, 3.554, -12.976], [-2.883, 4.772, -12.899], [-7.518, 6.24, -12.86], [-2.288, 2.182, -12.527], [-4.598, 2.909, -12.136], [-1.015, 6.587, -12.116], [-3.379, 7.328, -12.122], [-5.384, 5.395, -12.085], [0.016, 1.458, -12.082], [-5.848, 7.91, -12.05], [-0.383, 4.079, -12.015], [1.576, 4.564, -10.496], [-1.462, 1.569, -10.426], [-7.727, 4.668, -10.418], [-1.828, 7.687, -10.323], [-4.299, 4.619, -10.312], [-1.75, 4.633, -10.313], [-4.58, 7.681, -10.282], [1.515, 6.15, -9.343], [-7.681, 6.171, -9.287], [-7.669, 3.119, -9.265], [-4.619, 3.071, -9.25], [-1.551, 3.06, -9.252], [-1.563, 6.173, -9.222], [-4.604, 6.15, -9.195], [-0.013, 0.013, -8.217], [0.004, 6.158, -8.203], [0.005, 3.084, -8.194], [-6.161, 6.158, -8.17], [-3.078, 3.047, -8.16], [-6.155, 3.108, -8.156], [-3.081, 6.164, -8.11], [-0.003, 1.542, -7.104], [-6.162, 7.713, -7.102], [0.002, 4.621, -7.101], [-3.074, 1.52, -7.077], [-3.078, 4.6, -7.068], [-6.16, 4.633, -7.067], [-3.077, 7.72, -7.061], [1.538, 4.624, -6.002], [-1.534, 1.535, -5.995], [-7.705, 4.622, -5.994], [-1.532, 4.612, -5.992], [-4.626, 7.71, -5.991], [-4.612, 1.539, -5.983], [-4.618, 4.62, -5.981], [-1.536, 3.074, -4.901], [-1.539, 6.154, -4.899], [-7.699, 6.163, -4.905], [1.541, 6.156, -4.901], [-4.617, 3.08, -4.895], [-4.62, 6.164, -4.901], [-7.701, 3.086, -4.898], [0.0, 0.0, -3.81], [0.0, 3.079, -3.81], [-6.157, 3.079, -3.81], [-6.157, 6.157, -3.81], [0.0, 6.157, -3.81], [-3.079, 3.079, -3.81], [-3.079, 6.157, -3.81], [0.0, 1.539, -2.721], [0.0, 4.618, -2.721], [-6.157, 4.618, -2.721], [-6.157, 7.696, -2.721], [-3.079, 1.539, -2.721], [-3.079, 4.618, -2.721], [-3.079, 7.696, -2.721], [-4.618, 7.696, -1.633], [-7.696, 4.618, -1.633], [-4.618, 1.539, -1.633], [-4.618, 4.618, -1.633], [1.539, 4.618, -1.633], [-1.539, 1.539, -1.633], [-1.539, 4.618, -1.633], [-7.696, 3.079, -0.544], [-7.696, 6.157, -0.544], [-4.618, 3.079, -0.544], [-4.618, 6.157, -0.544], [1.539, 6.157, -0.544], [-1.539, 3.079, -0.544], [-1.539, 6.157, -0.544], [-3.079, 6.157, 0.544], [-6.157, 3.079, 0.544], [0.0, 6.157, 0.544], [-3.079, 3.079, 0.544], [-6.157, 6.157, 0.544], [0.0, 0.0, 0.544], [0.0, 3.079, 0.544], [-3.079, 7.696, 1.633], [-6.157, 4.618, 1.633], [-3.079, 1.539, 1.633], [-3.079, 4.618, 1.633], [-6.157, 7.696, 1.633], [0.0, 1.539, 1.633], [0.0, 4.618, 1.633], [-1.539, 4.618, 2.721], [-4.618, 1.539, 2.721], [1.539, 4.618, 2.721], [-1.539, 1.539, 2.721], [-4.618, 4.618, 2.721], [-4.618, 7.696, 2.721], [-7.696, 4.618, 2.721], [-1.539, 6.157, 3.81], [-4.618, 3.079, 3.81], [1.539, 6.157, 3.81], [-1.539, 3.079, 3.81], [-4.618, 6.157, 3.81], [-7.696, 3.079, 3.81], [1.539, 3.079, 3.81], [-0.001, 3.077, 4.899], [0.002, 6.155, 4.904], [-6.158, 6.147, 4.904], [-0.002, -0.005, 4.898], [-3.074, 3.08, 4.897], [-3.078, 6.159, 4.896], [-6.157, 3.084, 4.903], [-3.078, 4.622, 5.982], [-0.0, 1.535, 5.982], [-3.083, 7.701, 5.985], [-3.06, 1.544, 5.988], [-6.162, 7.685, 5.989], [-0.012, 4.609, 5.996], [-6.157, 4.615, 6.018], [-4.607, 1.553, 7.053], [1.531, 4.606, 7.072], [-4.623, 7.692, 7.072], [-1.558, 4.62, 7.088], [-7.724, 4.598, 7.088], [-4.588, 4.619, 7.091], [-1.518, 1.537, 7.092], [-1.534, 6.173, 8.132], [1.563, 6.138, 8.149], [-4.598, 3.081, 8.154], [1.511, 3.052, 8.168], [-7.724, 3.058, 8.186], [-4.591, 6.163, 8.182], [-1.555, 3.085, 8.19], [-6.153, 3.138, 9.23], [-3.028, 6.427, 9.24], [-6.16, 6.036, 9.249], [0.021, 6.291, 9.266], [-0.019, 3.273, 9.289], [-6.168, 9.009, 9.304], [-3.104, 2.818, 9.337], [-6.502, 7.397, 10.939], [-1.999, 5.434, 10.952], [-2.643, 8.001, 10.967], [-6.073, 4.529, 10.973], [0.33, 4.837, 11.032], [-1.432, 3.027, 11.077], [-0.877, 0.585, 11.179], [-3.756, 3.721, 11.429], [-7.862, 2.821, 11.797], [-3.313, 1.224, 11.838], [0.954, 2.32, 11.893], [-4.336, 6.316, 11.897], [-1.702, 4.312, 13.341], [-5.775, 3.278, 13.354], [2.301, 5.337, 13.387], [-1.211, 1.757, 13.508], [-2.251, 6.871, 13.52], [-6.333, 5.852, 13.57], [-4.541, 7.583, 14.214], [-8.153, 4.113, 14.222], [-4.038, 5.169, 14.242], [-3.484, 2.433, 14.252], [0.024, 6.211, 14.268], [0.6, 3.429, 14.27], [-0.983, 0.553, 15.64], [-6.105, 4.636, 15.655], [-2.005, 5.668, 15.645], [-6.583, 7.054, 15.66], [-5.556, 1.919, 15.642], [-1.448, 2.959, 15.646], [-3.269, 1.238, 16.389], [0.839, 2.245, 16.379], [-4.291, 6.369, 16.357], [0.326, 4.826, 16.512], [-7.887, 2.768, 16.501], [-3.778, 3.8, 16.506], [-1.213, 1.744, 18.016], [-6.339, 5.851, 18.017], [-2.245, 6.872, 18.019], [2.376, 5.329, 18.15], [-5.832, 3.273, 18.139], [-1.724, 4.324, 18.146], [0.089, 6.029, 18.885], [-8.126, 3.978, 18.864], [-4.01, 5.002, 18.872], [-3.543, 2.586, 18.871], [0.568, 3.615, 18.877], [-4.576, 7.725, 18.877]]}, "structure_relaxed_in_r2scan": {"lattice_angstrom": [[3.079, 6.157, 0.0], [-9.236, 3.079, 0.0], [5.263, 0.618, 35.502]], "species": ["Ni", "Ni", "Ni", "Ni", "Ni", "Ni", "Ni", "Ni", "Ni", "Zr", "Zr", "Zr", "Zr", "Zr", "Zr", "Ni", "Ni", "Ni", "Ni", "Ni", "Ni", "Ni", "Ni", "Ni", "Si", "Si", "Si", "Si", "Si", "Si", "Si", "C", "C", "C", "C", "C", "C", "C", "Si", "Si", "Si", "Si", "Si", "Si", "Si", "C", "C", "C", "C", "C", "C", "C", "Si", "Si", "Si", "Si", "Si", "Si", "Si", "C", "C", "C", "C", "C", "C", "C", "Si", "Si", "Si", "Si", "Si", "Si", "Si", "C", "C", "C", "C", "C", "C", "C", "Si", "Si", "Si", "Si", "Si", "Si", "Si", "C", "C", "C", "C", "C", "C", "C", "Si", "Si", "Si", "Si", "Si", "Si", "Si", "C", "C", "C", "C", "C", "C", "C", "Si", "Si", "Si", "Si", "Si", "Si", "Si", "C", "C", "C", "C", "C", "C", "C", "Si", "Si", "Si", "Si", "Si", "Si", "Si", "C", "C", "C", "C", "C", "C", "C", "Si", "Si", "Si", "Si", "Si", "Si", "Si", "C", "C", "C", "C", "C", "C", "C", "Si", "Si", "Si", "Si", "Si", "Si", "Si", "Ni", "Ni", "Ni", "Ni", "Ni", "Ni", "Ni", "Ni", "Ni", "Zr", "Zr", "Zr", "Zr", "Zr", "Zr", "Ni", "Ni", "Ni", "Ni", "Ni", "Ni", "Ni", "Ni", "Ni", "Ni", "Ni", "Ni", "Ni", "Ni", "Ni", "Ni", "Ni", "Ni", "Zr", "Zr", "Zr", "Zr", "Zr", "Zr", "Ni", "Ni", "Ni", "Ni", "Ni", "Ni", "Ni", "Ni", "Ni"], "cartesian_positions_angstrom": [[-6.75, 2.519, -15.323], [-2.094, 0.801, -15.306], [-3.097, 5.907, -15.278], [1.474, 4.533, -15.254], [-2.657, 3.52, -15.232], [-7.213, 4.921, -15.234], [-9.039, 3.183, -14.555], [-0.83, 5.256, -14.573], [-4.934, 4.206, -14.561], [-0.345, 2.694, -14.383], [-5.373, 6.779, -14.36], [-4.432, 1.639, -14.397], [1.214, 5.834, -12.992], [-6.982, 3.55, -12.963], [-2.897, 4.773, -12.862], [-7.533, 6.247, -12.846], [-2.306, 2.188, -12.557], [-4.623, 2.894, -12.134], [-1.041, 6.611, -12.124], [-3.396, 7.306, -12.143], [-5.426, 5.362, -12.064], [-0.001, 1.421, -12.09], [-5.852, 7.957, -12.06], [-0.393, 4.089, -12.005], [1.559, 4.559, -10.499], [-1.476, 1.575, -10.434], [-7.676, 4.668, -10.444], [-1.769, 7.692, -10.308], [-4.314, 4.62, -10.301], [-1.753, 4.625, -10.303], [-4.594, 7.671, -10.295], [1.514, 6.152, -9.353], [-7.676, 6.163, -9.295], [-7.659, 3.112, -9.283], [-4.61, 3.071, -9.226], [-1.554, 3.053, -9.252], [-1.56, 6.167, -9.213], [-4.595, 6.152, -9.194], [-0.007, 0.01, -8.228], [0.009, 6.157, -8.196], [0.009, 3.08, -8.201], [-6.159, 6.155, -8.174], [-3.073, 3.04, -8.145], [-6.153, 3.106, -8.155], [-3.078, 6.166, -8.104], [0.001, 1.538, -7.108], [-6.159, 7.712, -7.108], [0.005, 4.615, -7.102], [-3.07, 1.516, -7.067], [-3.076, 4.601, -7.066], [-6.16, 4.631, -7.067], [-3.076, 7.719, -7.058], [1.541, 4.622, -6.004], [-1.53, 1.534, -5.994], [-7.704, 4.619, -5.995], [-1.529, 4.611, -5.993], [-4.625, 7.709, -5.992], [-4.612, 1.537, -5.98], [-4.619, 4.619, -5.982], [-1.534, 3.075, -4.902], [-1.538, 6.152, -4.899], [-7.698, 6.161, -4.907], [1.543, 6.155, -4.903], [-4.616, 3.079, -4.895], [-4.619, 6.163, -4.902], [-7.701, 3.084, -4.898], [0.0, 0.0, -3.81], [0.0, 3.079, -3.81], [-6.157, 3.079, -3.81], [-6.157, 6.157, -3.81], [0.0, 6.157, -3.81], [-3.079, 3.079, -3.81], [-3.079, 6.157, -3.81], [0.0, 1.539, -2.721], [0.0, 4.618, -2.721], [-6.157, 4.618, -2.721], [-6.157, 7.696, -2.721], [-3.079, 1.539, -2.721], [-3.079, 4.618, -2.721], [-3.079, 7.696, -2.721], [-4.618, 7.696, -1.633], [-7.696, 4.618, -1.633], [-4.618, 1.539, -1.633], [-4.618, 4.618, -1.633], [1.539, 4.618, -1.633], [-1.539, 1.539, -1.633], [-1.539, 4.618, -1.633], [-7.696, 3.079, -0.544], [-7.696, 6.157, -0.544], [-4.618, 3.079, -0.544], [-4.618, 6.157, -0.544], [1.539, 6.157, -0.544], [-1.539, 3.079, -0.544], [-1.539, 6.157, -0.544], [-3.079, 6.157, 0.544], [-6.157, 3.079, 0.544], [0.0, 6.157, 0.544], [-3.079, 3.079, 0.544], [-6.157, 6.157, 0.544], [0.0, 0.0, 0.544], [0.0, 3.079, 0.544], [-3.079, 7.696, 1.633], [-6.157, 4.618, 1.633], [-3.079, 1.539, 1.633], [-3.079, 4.618, 1.633], [-6.157, 7.696, 1.633], [0.0, 1.539, 1.633], [0.0, 4.618, 1.633], [-1.539, 4.618, 2.721], [-4.618, 1.539, 2.721], [1.539, 4.618, 2.721], [-1.539, 1.539, 2.721], [-4.618, 4.618, 2.721], [-4.618, 7.696, 2.721], [-7.696, 4.618, 2.721], [-1.539, 6.157, 3.81], [-4.618, 3.079, 3.81], [1.539, 6.157, 3.81], [-1.539, 3.079, 3.81], [-4.618, 6.157, 3.81], [-7.696, 3.079, 3.81], [1.539, 3.079, 3.81], [-0.003, 3.074, 4.898], [-0.001, 6.152, 4.904], [-6.16, 6.148, 4.907], [-0.004, -0.008, 4.898], [-3.076, 3.077, 4.898], [-3.078, 6.158, 4.896], [-6.158, 3.083, 4.905], [-3.078, 4.618, 5.979], [-0.004, 1.53, 5.977], [-3.083, 7.698, 5.985], [-3.069, 1.538, 5.991], [-6.168, 7.685, 5.994], [-0.017, 4.606, 5.996], [-6.159, 4.616, 6.02], [-4.613, 1.552, 7.06], [1.518, 4.604, 7.081], [-4.625, 7.694, 7.073], [-1.564, 4.614, 7.09], [-7.732, 4.595, 7.088], [-4.588, 4.616, 7.092], [-1.521, 1.531, 7.086], [-1.537, 6.165, 8.149], [1.547, 6.135, 8.156], [-4.598, 3.08, 8.167], [1.498, 3.05, 8.175], [-7.726, 3.057, 8.184], [-4.598, 6.16, 8.179], [-1.561, 3.073, 8.184], [-6.162, 3.165, 9.238], [-3.05, 6.407, 9.234], [-6.172, 6.05, 9.238], [0.014, 6.324, 9.272], [-0.036, 3.204, 9.288], [-6.171, 9.006, 9.293], [-3.106, 2.798, 9.338], [-6.454, 7.395, 10.954], [-1.996, 5.498, 10.968], [-2.627, 7.998, 10.97], [-6.062, 4.562, 10.986], [0.321, 4.855, 11.052], [-1.423, 3.083, 11.079], [-0.835, 0.622, 11.151], [-3.715, 3.745, 11.461], [-7.859, 2.832, 11.847], [-3.272, 1.235, 11.865], [0.961, 2.347, 11.896], [-4.319, 6.322, 11.916], [-1.685, 4.326, 13.317], [-5.762, 3.29, 13.336], [2.317, 5.367, 13.347], [-1.188, 1.774, 13.512], [-2.238, 6.884, 13.501], [-6.32, 5.869, 13.55], [-4.526, 7.593, 14.201], [-8.14, 4.131, 14.208], [-4.025, 5.168, 14.226], [-3.467, 2.45, 14.244], [0.039, 6.231, 14.26], [0.619, 3.454, 14.257], [-0.969, 0.564, 15.634], [-6.099, 4.651, 15.634], [-1.994, 5.675, 15.628], [-6.561, 7.073, 15.64], [-5.541, 1.928, 15.625], [-1.432, 2.978, 15.636], [-3.259, 1.25, 16.382], [0.853, 2.262, 16.366], [-4.28, 6.376, 16.341], [0.342, 4.839, 16.484], [-7.871, 2.78, 16.477], [-3.773, 3.81, 16.486], [-1.206, 1.756, 17.976], [-6.322, 5.862, 17.976], [-2.24, 6.881, 17.978], [2.388, 5.338, 18.111], [-5.822, 3.283, 18.102], [-1.715, 4.337, 18.094], [0.097, 6.043, 18.841], [-8.109, 3.992, 18.813], [-3.993, 5.008, 18.837], [-3.544, 2.591, 18.835], [0.575, 3.624, 18.822], [-4.565, 7.737, 18.834]]}}, {"contact_face": "(11-21)", "contact_strains_percent": [6.7, -2.9], "area_angstrom2": 47.4, "formula": "C45Ni37Si50Zr11", "electron_barrier_eV": 0.51, "hole_barrier_eV": 1.71, "interface_energy_J_per_m2": 1.8, "rough_electron_barriers_at_the_semiconductors_upper_and_lower_faces_from_the_field_in_its_middle_eV": [0.58, 0.44], "k_mesh": [4, 4, 1], "largest_force_eV_per_angstrom": 0.053, "relaxation_settled": true, "thickest_mixed_layer_angstrom": 0.0, "contact_atoms": 48, "contact_atoms_over_3.6_angstrom_from_the_semiconductors": 31, "structure_from_the_learned_potential": {"lattice_angstrom": [[3.079, 6.157, 0.0], [-6.157, 3.079, 0.0], [0.091, 3.024, 34.465]], "species": ["Zr", "Ni", "Ni", "Ni", "Ni", "Zr", "Ni", "Ni", "Ni", "Ni", "Zr", "Ni", "Si", "Si", "Si", "Si", "Si", "C", "C", "C", "C", "C", "Si", "Si", "Si", "Si", "Si", "C", "C", "C", "C", "C", "Si", "Si", "Si", "Si", "Si", "C", "C", "C", "C", "C", "Si", "Si", "Si", "Si", "Si", "C", "C", "C", "C", "C", "Si", "Si", "Si", "Si", "Si", "C", "C", "C", "C", "C", "Si", "Si", "Si", "Si", "Si", "C", "C", "C", "C", "C", "Si", "Si", "Si", "Si", "Si", "C", "C", "C", "C", "C", "Si", "Si", "Si", "Si", "Si", "C", "C", "C", "C", "C", "Si", "Si", "Si", "Si", "Si", "C", "C", "C", "C", "C", "Si", "Si", "Si", "Si", "Si", "Ni", "Ni", "Ni", "Ni", "Ni", "Ni", "Ni", "Zr", "Zr", "Ni", "Ni", "Ni", "Ni", "Ni", "Zr", "Ni", "Ni", "Ni", "Zr", "Ni", "Ni", "Ni", "Zr", "Ni", "Ni", "Ni", "Zr", "Ni", "Ni", "Ni", "Zr", "Ni", "Ni", "Ni", "Zr", "Ni"], "cartesian_positions_angstrom": [[-3.708, 6.748, -14.061], [-3.762, 4.081, -14.049], [-2.433, 2.011, -14.005], [0.88, 5.748, -13.952], [-1.514, 8.061, -12.905], [-0.02, 1.485, -12.859], [-1.582, 5.612, -12.687], [0.246, 4.178, -12.179], [2.492, 5.224, -11.99], [0.428, 6.852, -11.9], [-2.86, 3.31, -11.734], [-3.826, 5.875, -11.665], [-1.691, 7.637, -10.58], [-1.124, 4.764, -10.385], [-1.274, 1.452, -10.286], [-5.002, 4.626, -10.269], [1.337, 4.603, -10.232], [-4.604, 3.027, -9.35], [-1.558, 3.118, -9.342], [-1.531, 6.22, -9.284], [1.53, 3.061, -9.19], [1.552, 6.137, -9.154], [-3.081, 3.085, -8.224], [-3.063, 6.14, -8.178], [-0.03, 3.097, -8.161], [-3.05, 9.201, -8.152], [-0.013, 6.205, -8.145], [-3.076, 4.604, -7.1], [0.001, 1.536, -7.09], [-3.075, 1.578, -7.079], [-0.022, 4.637, -7.08], [-3.059, 7.675, -7.071], [-4.615, 4.621, -5.998], [1.538, 4.619, -5.996], [-1.536, 1.543, -5.99], [-1.547, 4.616, -5.986], [-1.532, 7.702, -5.98], [-4.619, 3.085, -4.899], [1.539, 3.08, -4.906], [1.537, 6.158, -4.905], [-1.538, 3.079, -4.897], [-1.54, 6.158, -4.899], [0.0, 6.157, -3.81], [-3.079, 3.079, -3.81], [-3.079, 6.157, -3.81], [0.0, 0.0, -3.81], [0.0, 3.079, -3.81], [-3.079, 1.539, -2.721], [-3.079, 4.618, -2.721], [-3.079, 7.696, -2.721], [0.0, 1.539, -2.721], [0.0, 4.618, -2.721], [1.539, 4.618, -1.633], [-1.539, 1.539, -1.633], [-1.539, 4.618, -1.633], [-1.539, 7.696, -1.633], [-4.618, 4.618, -1.633], [1.539, 6.157, -0.544], [-1.539, 3.079, -0.544], [-1.539, 6.157, -0.544], [-4.618, 3.079, -0.544], [1.539, 3.079, -0.544], [-3.079, 6.157, 0.544], [0.0, 0.0, 0.544], [0.0, 3.079, 0.544], [0.0, 6.157, 0.544], [-3.079, 3.079, 0.544], [-3.079, 7.696, 1.633], [0.0, 1.539, 1.633], [0.0, 4.618, 1.633], [-3.079, 1.539, 1.633], [-3.079, 4.618, 1.633], [-1.539, 4.618, 2.721], [-1.539, 7.696, 2.721], [-4.618, 4.618, 2.721], [1.539, 4.618, 2.721], [-1.539, 1.539, 2.721], [-1.539, 6.157, 3.81], [-4.618, 3.079, 3.81], [1.539, 3.079, 3.81], [1.539, 6.157, 3.81], [-1.539, 3.079, 3.81], [0.005, 3.081, 4.904], [-0.004, 6.158, 4.899], [-3.082, 3.074, 4.9], [-3.08, 6.154, 4.9], [0.006, -0.005, 4.894], [0.015, 1.528, 5.986], [-3.081, 4.611, 5.991], [-3.072, 7.696, 5.991], [0.003, 4.63, 5.999], [-0.021, 7.694, 6.0], [-1.536, 1.532, 7.042], [1.558, 4.635, 7.081], [-1.548, 4.624, 7.073], [-4.609, 4.595, 7.095], [-1.562, 7.685, 7.113], [-1.516, 3.074, 8.104], [-4.599, 6.159, 8.13], [1.541, 6.188, 8.161], [-1.572, 6.136, 8.228], [-4.627, 3.06, 8.248], [0.013, 3.103, 9.186], [-2.958, 2.87, 9.268], [0.012, 6.109, 9.289], [-3.155, 6.045, 9.35], [-0.084, 0.261, 9.376], [-1.818, 7.782, 10.102], [-4.025, 4.255, 10.523], [0.542, 4.553, 10.769], [-2.474, 1.371, 10.966], [-0.055, 1.958, 11.047], [2.472, 5.806, 11.524], [-3.51, 6.454, 11.592], [-1.763, 4.241, 11.732], [-1.4, 7.952, 12.664], [0.272, 5.873, 12.797], [-4.361, 4.477, 12.873], [0.534, 3.414, 12.862], [2.293, 4.729, 13.804], [-2.451, 5.728, 13.823], [-0.801, 1.244, 13.715], [-2.525, 3.253, 13.986], [-4.706, 5.667, 14.935], [-4.78, 3.163, 14.954], [-0.288, 4.588, 15.009], [-0.19, 7.278, 15.005], [-2.869, 4.444, 16.029], [-1.462, 2.396, 16.047], [-2.673, 7.084, 16.08], [1.795, 6.088, 16.076], [-3.696, 2.352, 17.152], [-0.452, 6.037, 17.179], [-5.355, 4.445, 17.18], [1.009, 3.98, 17.236], [-1.735, 1.165, 18.174], [-3.247, 8.351, 18.258], [-1.575, 3.83, 18.258], [-3.293, 5.849, 18.37], [0.636, 5.204, 19.21], [0.629, 2.754, 19.475], [-1.066, 7.209, 19.556], [-4.13, 3.693, 19.468]]}, "structure_relaxed_in_r2scan": {"lattice_angstrom": [[3.079, 6.157, 0.0], [-6.157, 3.079, 0.0], [0.07, 2.906, 34.478]], "species": ["Zr", "Ni", "Ni", "Ni", "Ni", "Zr", "Ni", "Ni", "Ni", "Ni", "Zr", "Ni", "Si", "Si", "Si", "Si", "Si", "C", "C", "C", "C", "C", "Si", "Si", "Si", "Si", "Si", "C", "C", "C", "C", "C", "Si", "Si", "Si", "Si", "Si", "C", "C", "C", "C", "C", "Si", "Si", "Si", "Si", "Si", "C", "C", "C", "C", "C", "Si", "Si", "Si", "Si", "Si", "C", "C", "C", "C", "C", "Si", "Si", "Si", "Si", "Si", "C", "C", "C", "C", "C", "Si", "Si", "Si", "Si", "Si", "C", "C", "C", "C", "C", "Si", "Si", "Si", "Si", "Si", "C", "C", "C", "C", "C", "Si", "Si", "Si", "Si", "Si", "C", "C", "C", "C", "C", "Si", "Si", "Si", "Si", "Si", "Ni", "Ni", "Ni", "Ni", "Ni", "Ni", "Ni", "Zr", "Zr", "Ni", "Ni", "Ni", "Ni", "Ni", "Zr", "Ni", "Ni", "Ni", "Zr", "Ni", "Ni", "Ni", "Zr", "Ni", "Ni", "Ni", "Zr", "Ni", "Ni", "Ni", "Zr", "Ni", "Ni", "Ni", "Zr", "Ni"], "cartesian_positions_angstrom": [[-3.675, 6.808, -14.069], [-3.693, 4.135, -14.025], [-2.34, 2.077, -13.983], [0.954, 5.814, -13.939], [-1.465, 8.084, -12.946], [0.044, 1.425, -12.857], [-1.589, 5.61, -12.664], [0.252, 4.159, -12.215], [2.573, 5.138, -11.929], [0.43, 6.892, -11.922], [-2.891, 3.302, -11.668], [-3.902, 5.772, -11.799], [-1.687, 7.63, -10.568], [-1.089, 4.756, -10.382], [-1.272, 1.42, -10.287], [-5.003, 4.654, -10.248], [1.336, 4.57, -10.227], [-4.604, 3.029, -9.355], [-1.559, 3.108, -9.353], [-1.535, 6.21, -9.282], [1.521, 3.057, -9.144], [1.539, 6.123, -9.144], [-3.082, 3.081, -8.221], [-3.064, 6.133, -8.17], [-0.037, 3.095, -8.143], [-3.057, 9.19, -8.158], [-0.019, 6.202, -8.143], [-3.074, 4.598, -7.093], [-0.006, 1.526, -7.087], [-3.078, 1.572, -7.074], [-0.032, 4.636, -7.071], [-3.057, 7.672, -7.068], [-4.616, 4.619, -5.999], [1.536, 4.617, -5.997], [-1.54, 1.537, -5.988], [-1.551, 4.613, -5.979], [-1.533, 7.701, -5.978], [-4.619, 3.084, -4.899], [1.539, 3.078, -4.907], [1.537, 6.154, -4.903], [-1.538, 3.075, -4.895], [-1.54, 6.157, -4.896], [0.0, 6.157, -3.81], [-3.079, 3.079, -3.81], [-3.079, 6.157, -3.81], [0.0, 0.0, -3.81], [0.0, 3.079, -3.81], [-3.079, 1.539, -2.721], [-3.079, 4.618, -2.721], [-3.079, 7.696, -2.721], [0.0, 1.539, -2.721], [0.0, 4.618, -2.721], [1.539, 4.618, -1.633], [-1.539, 1.539, -1.633], [-1.539, 4.618, -1.633], [-1.539, 7.696, -1.633], [-4.618, 4.618, -1.633], [1.539, 6.157, -0.544], [-1.539, 3.079, -0.544], [-1.539, 6.157, -0.544], [-4.618, 3.079, -0.544], [1.539, 3.079, -0.544], [-3.079, 6.157, 0.544], [0.0, 0.0, 0.544], [0.0, 3.079, 0.544], [0.0, 6.157, 0.544], [-3.079, 3.079, 0.544], [-3.079, 7.696, 1.633], [0.0, 1.539, 1.633], [0.0, 4.618, 1.633], [-3.079, 1.539, 1.633], [-3.079, 4.618, 1.633], [-1.539, 4.618, 2.721], [-1.539, 7.696, 2.721], [-4.618, 4.618, 2.721], [1.539, 4.618, 2.721], [-1.539, 1.539, 2.721], [-1.539, 6.157, 3.81], [-4.618, 3.079, 3.81], [1.539, 3.079, 3.81], [1.539, 6.157, 3.81], [-1.539, 3.079, 3.81], [0.003, 3.084, 4.902], [-0.003, 6.158, 4.901], [-3.083, 3.074, 4.899], [-3.082, 6.157, 4.895], [0.003, -0.0, 4.894], [0.007, 1.537, 5.978], [-3.079, 4.616, 5.977], [-3.083, 7.696, 5.98], [0.004, 4.628, 5.999], [-0.019, 7.692, 5.996], [-1.538, 1.535, 7.047], [1.558, 4.637, 7.089], [-1.551, 4.622, 7.068], [-4.61, 4.614, 7.071], [-1.574, 7.68, 7.092], [-1.53, 3.073, 8.11], [-4.601, 6.162, 8.141], [1.55, 6.193, 8.171], [-1.573, 6.135, 8.207], [-4.635, 3.069, 8.172], [-0.003, 3.106, 9.194], [-3.018, 2.945, 9.232], [0.001, 6.124, 9.291], [-3.143, 6.031, 9.364], [-0.045, 0.252, 9.361], [-1.797, 7.794, 10.232], [-3.949, 4.268, 10.636], [0.528, 4.564, 10.778], [-2.508, 1.423, 10.971], [0.015, 1.985, 11.076], [2.472, 5.849, 11.524], [-3.505, 6.51, 11.623], [-1.743, 4.285, 11.766], [-1.403, 7.998, 12.713], [0.282, 5.908, 12.817], [-4.345, 4.503, 12.944], [0.543, 3.443, 12.885], [2.298, 4.758, 13.841], [-2.426, 5.76, 13.85], [-0.787, 1.26, 13.731], [-2.517, 3.276, 14.034], [-4.719, 5.68, 14.999], [-4.784, 3.16, 14.995], [-0.293, 4.625, 15.012], [-0.162, 7.3, 15.047], [-2.841, 4.448, 16.075], [-1.383, 2.4, 16.076], [-2.653, 7.092, 16.099], [1.81, 6.08, 16.103], [-3.653, 2.321, 17.188], [-0.461, 6.0, 17.214], [-5.317, 4.39, 17.218], [1.018, 3.935, 17.233], [-1.71, 1.116, 18.197], [-3.214, 8.313, 18.284], [-1.541, 3.782, 18.284], [-3.255, 5.805, 18.389], [0.671, 5.129, 19.227], [0.648, 2.693, 19.482], [-1.032, 7.152, 19.598], [-4.08, 3.619, 19.485]]}}], "notes_on_the_results": {"notes": ["the chemical potentials given are in the middle of the range that the two crystals allow; the search could add or remove atoms at those, as if from a reservoir, and the interface energy includes what that gained; had the two crystals been their only source, with pure elements left over, the same cells would give about 2.0 J/m², or less if those elements reacted in turn"]}, "run_times": ["structure search with the learned potential PET-MAD, 3 runs (143 to 240 atoms): 1,106 to 1,281 s each on 16 vCPUs (AMD EPYC).", "r²SCAN relaxation in our DFT code, 3 runs (143 to 240 atoms): 190 to 246 s each on 16 vCPUs (AMD EPYC, Intel Xeon).", "r²SCAN single point in our DFT code (240 atoms): 6,259 s on 16 vCPUs (Intel Xeon).", "r²SCAN single point in our DFT code, 2 runs (143 to 205 atoms): 226 to 296 s each on 16 vCPUs (AMD EPYC, Intel Xeon)."]}